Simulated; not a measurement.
{"formula": "CeOSe", "space_group": "P4/nmm", "property": "band gap", "method": {"name": "HSE06, without phonons or spin–orbit coupling, but for the values that name the coupling", "program": "dft", "known_error": "In our three tests on gaps that end in an empty f level, HSE06 without spin–orbit coupling lay 0 to 1.1 eV above the measured optical gap."}, "notes": ["The change that spin–orbit coupling makes to the gap is from HSE06 made self-consistent with it."], "values": {"band_gap_eV": 0.57, "gap_type": "direct", "valence_top_at": "Γ", "conduction_bottom_at": "Γ", "least_direct_gap_eV": 0.57, "band_gap_with_spin_orbit_eV": 0.33, "gap_type_with_spin_orbit": "indirect, but nearly direct", "conduction_bottom_with_spin_orbit_at": "Z", "least_direct_gap_with_spin_orbit_eV": 0.36}, "structure": {"origin_choice": 2, "cell": {"a": 3.941, "c": 7.012}, "sites": [["Ce", "2c", 0.25, 0.25, 0.1801], ["O", "2a", 0.75, 0.25, 0], ["Se", "2c", 0.25, 0.25, 0.6334]], "relaxed_in": "r²SCAN", "starting_structure": "a calculated one from the Alexandria database"}, "ground_state": {"method": "r²SCAN", "program": "dft", "energy_above_hull_meV_per_atom": 0, "band_gap_eV": 0.15, "magnetic_order": "none"}, "run_times": {"this_property": ["HSE06 single point with band energies, 2 runs (6 atoms, 128 k-points): 30 s (bands at 1 k-point) and 41 s (bands at 3 k-points) on 16 vCPUs (AMD EPYC).", "HSE06 single point (6 atoms, 128 k-points): 19 s on 16 vCPUs (AMD EPYC).", "r²SCAN+SOC single point with band energies (6 atoms, 100 k-points, with a search for the band edges over many further k-points): 6 s on 16 vCPUs (AMD EPYC).", "HSE06+SOC single point (6 atoms, 128 k-points): 2.2 min on 16 vCPUs (AMD EPYC).", "HSE06+SOC single point with band energies (6 atoms, 128 k-points, bands at 3 k-points): 3.7 min on 16 vCPUs (AMD EPYC).", "Together these used 2.0 vCPU-hours."]}}